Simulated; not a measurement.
{"formula": "SrCrF6", "space_group": "C2/m", "property": "electronic permittivity and Born charges", "method": {"name": "HSE06 perturbation theory, with the ions held, on the structure from r²SCAN+U (U = 1 eV on Cr), in its magnetic order", "program": "dft", "known_error": "In our tests of HSE06 on 15 magnetic insulators, beside four in which it gave no value or didn't finish, the electronic permittivity was typically 6% from the measured one, and no crystal's mean error was much over 10%, except in two compounds of Eu, whose values were 20 and 51% too high."}, "notes": ["The indices and the reflectance, at normal incidence, hold well below the gap and above the vibrations, and the polarisability is by Clausius and Mossotti's relation. A single permittivity is a mean over directions, and the single index and the reflectance follow from the mean electronic permittivity. The principal indices are listed lowest first, and the birefringence is their spread.", "Tensors have x along a and y in the plane of a and b, and a Born tensor is that of the atom at its site's listed position, with a row for each direction of the field. An element's sites are numbered in the structure's order.", "The remaining notes are on the crystal's structure and ground state.", "In our tests on five chlorides and bromides, the gap in r²SCAN with a U was up to 1.5 eV too narrow. We have tested no fluoride, whose gap may be several eV too narrow.", "r²SCAN+U can choose the wrong magnetic order, or give one to a crystal that really has none.", "With a U, an order of the d orbitals can distort a crystal far more than it really does."], "caution": "Some of these results are doubtful; see the notes after them.", "values": {"electronic_permittivity": 2.54, "refractive_index": 1.6, "principal_refractive_indices": [1.567, 1.59, 1.629], "birefringence": 0.062, "reflectance_below_the_gap": 0.053, "electronic_polarisability_Å3_per_formula_unit": 8.12, "electronic_permittivity_tensor": [[2.52, 0, 0.09], [0, 2.53, 0], [0.09, 0, 2.58]], "born_charges_e": [{"site": "Sr", "mean": 2.72, "tensor": [[2.73, 0, 0.04], [0, 2.66, 0], [0.05, 0, 2.76]]}, {"site": "Cr", "mean": 4.1, "tensor": [[3.93, 0, 0.35], [0, 4.06, 0], [0.35, 0, 4.29]]}, {"site": "F1", "mean": -1.14, "tensor": [[-1.93, 0, 0.25], [0, -0.61, 0], [0.24, 0, -0.88]]}, {"site": "F2", "mean": -1.14, "tensor": [[-0.7, 0.11, -0.22], [0.13, -1.38, 0.66], [-0.22, 0.67, -1.32]]}]}, "structure": {"cell": {"a": 6.209, "b": 7.19, "c": 4.6, "beta": 103.1}, "sites": [["Sr", "2a", 0, 0, 0], ["Cr", "2d", 0, 0.5, 0.5], ["F", "4i", 0.219, 0, 0.5764], ["F", "8j", 0.1013, 0.3251, 0.7798]], "relaxed_in": "r²SCAN+U (U = 1 eV on Cr)", "starting_structure": "a measured one from the Crystallography Open Database"}, "ground_state": {"method": "r²SCAN+U", "program": "dft", "energy_above_hull_meV_per_atom": 0, "magnetic_order": "ferromagnetic", "kind_of_order_is_decided_in_this_method": false}, "notes_on_the_results": {"notes": ["Where the gap without exact exchange is narrow or closed, as it is here, HSE06's electronic permittivity can be far off.", "The structure's stability wasn't tested in HSE06. In r²SCAN+U a vibration at Γ is imaginary, at 39i cm⁻¹.", "The remaining notes are on the crystal's structure and ground state.", "The crystal's relaxation began in space group R-3m with 8 atoms in the primitive cell, and didn't keep that symmetry.", "The magnetic order is undecided, since the lowest states are too close to rank with confidence.", "The gap depends on the order: in r²SCAN+U and on the same k-points, another state, with opposed spins and no net moment, has a gap that is 0.14 eV wider."]}, "run_times": {"this_property": ["HSE06 single point (8 atoms, 80 k-points, spin-polarised): 93 s on 16 vCPUs (AMD EPYC).", "HSE06 DFPT permittivity and Born charges with their ground state (8 atoms, 80 k-points, spin-polarised): 6.9 min on 16 vCPUs (AMD EPYC).", "Together these used 2.2 vCPU-hours."]}}